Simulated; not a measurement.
{"formula": "Li3LaSb2", "space_group": "P-3m1", "property": "Mössbauer parameters", "of": {"nucleus": "121Sb"}, "method": {"name": "r²SCAN", "program": "dft", "known_error": "In our tests its isomer shifts missed 16 measured ones by 0.5 mm/s on average, and its quadrupole couplings missed 83 measured ones of various elements, three of them Sb's, by 10% in the median."}, "notes": ["The parameters are for atoms at rest. Velocities are for the γ ray of 37.13 keV. The coupling is eQVzz, for the ground level's tabulated quadrupole moment Q of −543 mb (Stone, IAEA, INDC(NDS)-0833, 2021).", "The isomer shift is against InSb, from the density at the nucleus by a straight line that is fitted to the measured shifts of 16 sites. In our tests that line put InSb itself at +0.47 mm/s, and not at zero. How well it ranks similar crystals hasn't been tested.", "Spin–orbit coupling is left out, which can move the gradients at and beside Sb. In our tests it moved some heavy elements' by next to nothing, and Bi's in Bi₂Se₃ by over half.", "The remaining notes are on the crystal's structure and ground state.", "With spin–orbit coupling a gap in r²SCAN is usually too narrow, so it needn't be nearer the real one than the gap without."], "caution": "The crystal's structure or ground state is in some doubt; see the notes after the results.", "structure": {"cell": {"a": 4.639, "c": 7.482}, "sites": [["Li", "1a", 0, 0, 0], ["Li", "2d", "1/3", "2/3", 0.1412], ["La", "1b", 0, 0, 0.5], ["Sb", "2d", "1/3", "2/3", 0.7586]], "relaxed_in": "r²SCAN", "starting_structure": "a calculated one from the Materials Project"}, "values": {"sites": {"Sb": {"isomer_shift_mm_per_s": 1.5, "quadrupole_coupling_mm_per_s": -0.57, "Vzz_1e21_V_per_m2": 1.3, "asymmetry": 0, "Vzz_axis": "along c (towards a neighbouring Li)"}}}, "ground_state": {"method": "r²SCAN", "program": "dft", "energy_above_hull_meV_per_atom": 0, "magnetic_order": "none"}, "notes_on_the_results": {"notes": ["By Löwdin's projections, Sb's valence shell holds 1.59 s and 4.41 p electrons, of which the p orbital along the axis of Vzz holds 1.46 electrons, and the two across it 1.47 each on average. These counts move charge from anions to cations, so they compare only between sites with like neighbours, and to about 0.03 electron. In our tests an imbalance of under 0.2 electron followed the gradient poorly. In a few test crystals an s electron was worth about −19 mm/s of shift, and a p electron +1.", "The remaining notes are on the crystal's structure and ground state.", "In r²SCAN, a gap as narrow as this crystal's is often half the real one, or less."]}, "run_times": {"this_property": ["r²SCAN single point with electric field gradients (6 atoms, 320 k-points): 10 s on 4 vCPUs (Intel Xeon).", "r²SCAN single point (6 atoms, 320 k-points): 15 s on 4 vCPUs (Intel Xeon).", "Together these used 1.7 vCPU-minutes."]}}